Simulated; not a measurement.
{"formula": "Na3ZnF6", "space_group": "P2_1/c", "property": "band gap", "method": {"name": "HSE06, without phonons or spin–orbit coupling", "program": "dft", "known_error": "We have no test on such magnets, and in our tests on 44 magnetic insulators of 3d metals HSE06 missed the measured gap by 0.7 eV on average."}, "notes": ["The least direct gap is taken within one spin.", "Coordinates of k are in the reciprocal axes of the conventional cell.", "The remaining notes are on the crystal's structure and ground state.", "r²SCAN can choose the wrong magnetic order, or give one to a crystal that really has none."], "caution": "The crystal's structure or ground state is in some doubt; see the notes after the results.", "structure": {"cell": {"a": 5.389, "b": 5.756, "c": 9.538, "beta": 124.43}, "sites": [["Na", "2a", 0, 0, 0], ["Na", "4e", 0.2261, 0.0681, 0.7492], ["Zn", "2d", 0.5, 0, 0.5], ["F", "4e", 0.1667, 0.1741, 0.4479], ["F", "4e", 0.2445, 0.7149, 0.422], ["F", "4e", 0.3966, 0.0576, 0.2718]], "relaxed_in": "r²SCAN", "starting_structure": "a calculated one from the Alexandria database"}, "values": {"band_gap_eV": 1.25, "gap_type": "indirect", "valence_top_at": "Γ", "conduction_bottom_at": "zone-boundary point k = (0.5, 0.5, −0.5)", "least_direct_gap_eV": 1.3, "least_direct_gap_at": "Γ", "sizes_of_the_largest_moments_within_atomic_spheres_μB": {"Zn": 0.32, "F": 0.2}}, "ground_state": {"method": "r²SCAN", "program": "dft", "energy_above_hull_meV_per_atom": 0, "band_gap_eV": 0.07, "magnetic_order": "ferromagnetic", "kind_of_order_is_decided_in_this_method": false}, "notes_on_the_results": {"notes": ["Both edges belong to the minority spin.", "The remaining notes are on the crystal's structure and ground state.", "The magnetic order is undecided, since the lowest states are too close to rank with confidence."]}, "run_times": {"this_property": ["HSE06 single point with band energies, 2 runs (20 atoms, 36 k-points, spin-polarised): 70 s (bands at 6 k-points) and 84 s (bands at 8 k-points) on 16 vCPUs (Intel Xeon)."]}}